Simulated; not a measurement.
{"subject": "Segregation of C in place of Si to the coincidence interface of Pnma NiSi(010) with two sheets of graphene", "series": ["Guests in place of Si at the coincidence interface of Pnma NiSi(010) with two sheets of graphene, in which the guest changes", "C in place of Si at the interfaces of NiSi (MnP type), in which the other material or the faces that meet changes"], "method": "Plane-wave PAW r²SCAN+rVV10, at a cutoff of 480 eV, with no spin–orbit coupling, zero-point energy or entropy. The periodic cell has 214 sites and one guest for every 1.13 nm² of the interface, 7.5 Å from its images. Its size is fixed, and its second interface, whose atoms are held, is 15.1 Å away across the NiSi. The learned potential PET-MAD proposed forms at the interface from 100 starts. r²SCAN+rVV10 relaxed 12 of those forms, mostly the likeliest to be lowest. The perfect crystal, in a cell of 96 sites, was searched likewise. Throughout, the perfect crystal included, the guest replaces one Si atom. It may prefer another sort of site, which isn't compared here. A guest beside a vacancy wasn't tried, and a large one may lie lower there. Nor was it tried on the sites of the C or inside that, where it may lie lower. Relaxations ran to 0.015 eV/Å, looser than the program's default, on 3 k-points with a Gaussian smearing of 0.25 eV. Each energy is a single point on 24 k-points, at a smearing of 0.15 eV, with a search for lower electronic states, extrapolated to no smearing. In those the program solves a few k-points and interpolates to the rest, which isn't its default, and the search's trials take a coarser mesh. The other cells' meshes are about as dense. The other methods are such single points on r²SCAN+rVV10's lowest structures, scaled to their own volume of NiSi: rev-vdW-DF2 (390 eV, lengths × 1.009) and RPBE+D4 (390 eV, lengths × 0.9953). Neighbours are an element's atoms up to 1.25 times as far as its nearest. A segregation energy is a form's energy less that of the guest's lowest form in the perfect crystal, so a negative one means that the interface binds it. Whether the guest would dissolve or precipitate isn't tested.", "known_errors": "In our tests on 6 cases at interfaces, twice the area moved the lowest segregation energy by 0.04 eV on average (8% of the mean size, and at most 0.11 eV), and the change in the work of separation by 0.07 eV on average (8% of the mean size, and at most 0.18 eV). Harder searches on other potentials found a form over 0.05 eV lower, in the bulk or at the interface, in none of 20 random cases, and on the faces in 4 of 20. None of those tests had a compound wire or SiO2. ", "lab_check": "Too few measurements could be compared to pass or fail our segregation energies at interfaces. Against the only one, a loosely measured enthalpy at Al's interface with Al₂O₃, r²SCAN bound the guest too weakly, by 57% of the measured size.", "clean_interface": {"method": "r²SCAN+rVV10", "surface_cells_of_wire_and_partner": [4, 21], "angle_between_their_shortest_lattice_vectors_deg": 12.6, "wire_strain_percent": 0, "partner_principal_strains_percent": [2.4, 1.0], "wire_thickness_A": 15.1, "partner_thickness_A": 6.9, "wire_atoms_in_a_full_layer": 16, "wire_atoms_added_at_the_interface": 2, "wires_outer_layers": [{"atoms": 18, "spacing_from_the_partners_first_layer_A": 3.51}], "pairs_across_the_interface": {"Ni-C": {"shortest_A": 3.1}, "Si-C": {"shortest_A": 3.19}}, "work_of_separation_J_m2": 0.41, "parted_face": "The faces keep the interface's own arrangement or number of atoms, so they aren't both perfect.", "work_of_adhesion_against_a_perfect_face_J_m2": 0.42, "work_of_parting_one_layer_within_the_wire_J_m2": 3.27, "found_by": "learned potentials' searches over translations and the number of the wire's formula units, with the lowest forms relaxed in r²SCAN+rVV10. The orientation and termination were chosen, and the interface was kept sharp."}, "doubts": ["Some of these results are doubtful; see the notes after them."], "in_the_perfect_crystal": [{"form": "in place of Si", "r²SCAN+rVV10": {"site_without_the_guest": {"neighbours": "6 Ni at a mean 2.33 Å and 4 Si at a mean 2.90 Å", "Voronoi_volume_A3": 12.3}, "guest_to_neighbours_A": {"Ni": [1.93, 2.04, 2.04, 2.1, 2.11]}, "guest_Voronoi_volume_A3": 10.1, "largest_move_of_the_host_A": 0.36, "guest_Bader_charge_e": -0.76}}], "at_the_interface": [{"form": "in place of Si, 1.3 Å from the plane", "such_places_per_nm2": 0.88, "note": "The guest has parted from the site that it emptied or the atom that it pushed out, so this is two defects.", "r²SCAN+rVV10": {"site_without_the_guest": {"neighbours": "3 Ni at a mean 2.36 Å, 4 Si at a mean 2.60 Å and 7 C at a mean 3.63 Å", "Voronoi_volume_A3": 16.3}, "guest_off_that_site_A": 3.04, "guest_to_neighbours_A": {"Si": [1.8, 1.81], "Ni": [1.93, 2.19]}, "guest_Voronoi_volume_A3": 13.3, "largest_move_of_the_host_A": 1.76, "guest_Bader_charge_e": -2.04, "segregation_energy_eV": -2.14}}, {"form": "off its site, 2.2 Å from the plane, with one Si site left empty 1.6 Å away", "such_places_per_nm2": 0.88, "r²SCAN+rVV10": {"site_without_the_guest": {"neighbours": "3 Ni at a mean 2.36 Å, 4 Si at a mean 2.60 Å and 7 C at a mean 3.63 Å", "Voronoi_volume_A3": 16.3}, "guest_off_that_site_A": 1.62, "guest_to_neighbours_A": {"Si": [1.85, 1.9], "Ni": [1.92, 2.17, 2.27]}, "guest_Voronoi_volume_A3": 12.8, "largest_move_of_the_host_A": 0.48, "guest_Bader_charge_e": -1.85, "segregation_energy_eV": -1.54}}, {"form": "in place of Si, 2.4 Å from the plane", "such_places_per_nm2": 0.88, "r²SCAN+rVV10": {"site_without_the_guest": {"neighbours": "4 Ni at a mean 2.46 Å and 3 Si at a mean 2.59 Å", "Voronoi_volume_A3": 17.1}, "guest_off_that_site_A": 1.37, "guest_to_neighbours_A": {"Si": [1.85, 2.04], "Ni": [1.98, 2.02, 2.05]}, "guest_Voronoi_volume_A3": 12.8, "largest_move_of_the_host_A": 0.32, "guest_Bader_charge_e": -1.71, "segregation_energy_eV": -1.26}}, {"form": "in place of Si, 1.8 Å from the plane", "such_places_per_nm2": 0.88, "r²SCAN+rVV10": {"site_without_the_guest": {"neighbours": "5 Ni at a mean 2.29 Å and 2 Si at a mean 2.83 Å", "Voronoi_volume_A3": 15.6}, "guest_to_neighbours_A": {"Ni": [1.84, 1.89, 1.9, 2.22], "Si": [2.31]}, "guest_Voronoi_volume_A3": 12.3, "largest_move_of_the_host_A": 0.47, "guest_Bader_charge_e": -0.83, "segregation_energy_eV": -1.17}}, {"form": "in place of Si, 3.5 Å from the plane", "such_places_per_nm2": 0.88, "r²SCAN+rVV10": {"site_without_the_guest": {"neighbours": "6 Ni at a mean 2.29 Å and 5 Si at a mean 2.98 Å", "Voronoi_volume_A3": 11.8}, "guest_to_neighbours_A": {"Ni": [1.88, 1.9, 1.95, 1.97, 2.02, 2.25]}, "guest_Voronoi_volume_A3": 8.5, "largest_move_of_the_host_A": 0.75, "guest_Bader_charge_e": -0.83, "segregation_energy_eV": -1.07}}, {"form": "in place of Si, 1.8 Å from the plane", "such_places_per_nm2": 0.88, "r²SCAN+rVV10": {"site_without_the_guest": {"neighbours": "4 Ni at a mean 2.33 Å and 2 Si at a mean 2.53 Å", "Voronoi_volume_A3": 17.3}, "guest_off_that_site_A": 0.38, "guest_to_neighbours_A": {"Si": [1.89], "Ni": [1.91, 1.98, 2.1, 2.34]}, "guest_Voronoi_volume_A3": 12.8, "largest_move_of_the_host_A": 0.89, "guest_Bader_charge_e": -1.31, "segregation_energy_eV": -0.97}}, {"form": "in place of Si, 1.8 Å from the plane (the roomiest site)", "such_places_per_nm2": 0.88, "r²SCAN+rVV10": {"site_without_the_guest": {"neighbours": "4 Ni at a mean 2.30 Å and 1 Si at a mean 2.54 Å", "Voronoi_volume_A3": 18.9}, "guest_off_that_site_A": 0.55, "guest_to_neighbours_A": {"Ni": [1.86, 1.95, 1.96, 2.11], "Si": [2.28, 2.83]}, "guest_Voronoi_volume_A3": 14.8, "largest_move_of_the_host_A": 0.25, "guest_Bader_charge_e": -0.8, "segregation_energy_eV": -0.89}}, {"form": "off its site, 2.1 Å from the plane, with one Si site (the tightest) left empty 1.7 Å away", "such_places_per_nm2": 0.88, "r²SCAN+rVV10": {"site_without_the_guest": {"neighbours": "7 Ni at a mean 2.32 Å and 5 Si at a mean 3.02 Å", "Voronoi_volume_A3": 11.5}, "guest_off_that_site_A": 1.69, "guest_to_neighbours_A": {"Ni": [1.84, 1.88, 1.89, 1.92, 2.06], "Si": [2.02]}, "guest_Voronoi_volume_A3": 8.2, "largest_move_of_the_host_A": 1.16, "guest_Bader_charge_e": -1.23, "segregation_energy_eV": -0.74}}], "lowest_form": {"segregation_energy_eV": {"r²SCAN+rVV10": -1.54, "rev-vdW-DF2": -1.46, "RPBE+D4": -1.54}, "agreement": "The methods agree on the sign. In r²SCAN+rVV10, rev-vdW-DF2 and RPBE+D4 the interface binds the guest. They span 0.08 eV, or 5% of the largest."}, "cohesion": {"method": "The cell is parted between its two materials by 13 Å of vacuum, with a dipole correction, and relaxed. The change in the work of separation is the guest's energy on the faces less that in its lowest form at the interface (Rice and Wang's measure), so a positive one strengthens it and a negative one embrittles it. This is ideal brittle parting, with no plasticity, and it matters only as far as the guest gathers there. r²SCAN+rVV10 relaxed 7 of the potential's forms on the faces. The two materials stay joined at the cell's second interface.", "lab_check": "This sort missed its lab check, of the sign of a guest's effect on adhesion. With the guest in the lowest form that counted on either face, r²SCAN (in some cases r²SCAN+rVV10) had the right sign in 12 of 13 cases where it lowers a measured adhesion, and in 6 of 11 where it raises one (3 of 11 before we found values on oxides' faces unsound, and stopped counting them). With the guest kept on the wire's face those were 9 of 13 and 9 of 11. Most of the measurements are loose, and a bare face can be far more reactive than a real one.", "with_the_guest_on_the_face_of_the_wire": {"form": "in the outermost plane of the face of NiSi, with one Si site left empty 2.9 Å away", "r²SCAN+rVV10": {"site_without_the_guest": {"neighbours": "3 Ni at a mean 2.37 Å and 4 Si at a mean 2.62 Å"}, "guest_off_that_site_A": 2.89, "guest_to_neighbours_A": {"Si": [1.78, 1.8], "Ni": [1.97, 2.12]}, "largest_move_of_the_host_A": 0.54, "guest_Bader_charge_e": -2.1, "change_in_work_function_eV": 0.12, "segregation_energy_eV": -1.72}, "change_in_work_of_separation_eV_per_guest": {"r²SCAN+rVV10": -0.18, "rev-vdW-DF2": -0.23, "RPBE+D4": -0.12}, "at_this_coverage": {"r²SCAN+rVV10": {"J_m2": -0.03, "percent_of_the_clean_work": -6.2}}, "agreement": "The methods agree on the sign. In r²SCAN+rVV10, rev-vdW-DF2 and RPBE+D4 it lowers the work of this parting, which may not be the easiest. They span 0.11 eV, or 48% of the largest."}, "with_the_guest_on_the_face_of_the_other_material": "No form there counted, so there's no value, though that parting may be the easier one."}, "structure": {"about": "The lowest form at the interface, relaxed in r²SCAN+rVV10, in Å, from the guest outwards. The interface is normal to z.", "cell": [[5.098, 5.557, 0.0], [-10.196, 11.113, 0.0], [0.399, -1.539, 21.963]], "atoms": "C 0.00 0.00 0.00; Si 0.28 -1.59 0.90; Si -1.57 0.61 -0.89; Ni 1.57 1.10 0.18; Ni 1.54 -0.93 -1.22; Ni -0.93 -1.64 -1.26; Si 0.75 2.49 -1.33; Si 0.00 -0.36 -2.93; Ni 0.23 3.23 0.76; Si 2.52 -2.28 0.48; Ni -0.84 1.81 -2.83; Si 0.75 -3.18 -1.25; Si 3.29 0.62 -1.21; Si -2.61 -2.37 0.51; Ni 1.71 1.15 -2.92; Ni -3.39 1.23 0.26; Ni -3.39 -0.89 -1.13; Si -2.04 3.07 0.48; Ni -0.80 -3.63 0.40; C 0.30 1.34 3.99; C -1.07 0.90 3.98; C 1.35 0.37 4.00; C -1.40 -0.51 4.00; C 1.03 -1.04 4.01; C -0.35 -1.48 4.01; Ni -0.91 4.00 -1.33; Si -2.50 -2.15 -2.86; Si 2.56 -2.18 -2.86; Ni -3.35 1.18 -2.87; Ni 4.14 -1.57 -1.18; Ni 1.75 -4.43 0.30; Ni -0.84 -3.71 -2.93; C -2.13 1.87 3.97; C 0.63 2.75 3.98; C 2.73 0.81 4.00; Si -1.78 0.59 -4.54; C 2.08 -2.01 4.00; Ni 1.62 -0.94 -4.57; C -2.77 -0.95 3.99; Ni -0.93 -1.62 -4.60; C -0.67 -2.90 4.02; Si -2.51 3.36 -2.86; Si 5.08 -0.24 0.42; Si -4.34 2.48 -1.26; Si 0.75 2.44 -4.54; Si -0.03 5.35 0.44; C -1.80 3.28 3.96; C -0.43 3.72 3.97; C -3.50 1.43 3.95; C 3.78 -0.16 3.99; C 3.46 -1.57 3.99; C -3.83 0.02 3.97; Ni -4.19 3.49 0.83; C 1.76 -3.42 3.99; Ni 1.72 -4.40 -2.92; C 0.38 -3.87 4.00; Si 0.77 -3.12 -4.56; C -3.10 -2.36 4.00; C -2.05 -3.34 4.01; Ni 4.25 -3.66 0.29; Si 3.31 0.56 -4.56; Ni -3.45 -0.93 -4.56; Si 5.12 -0.35 -2.87; Ni -3.43 4.65 -1.22; Si 0.10 5.25 -2.90; Ni -0.91 3.95 -4.54; Si 3.30 -4.99 -1.22; Ni -5.92 1.86 0.34; Si 0.03 -0.33 -6.23; Ni 4.25 -3.70 -2.87; Ni 4.17 -1.61 -4.54; C -2.85 4.25 3.94; C -4.56 2.40 3.93; C -0.10 5.13 3.96; C 4.51 -2.54 3.96; Si -1.78 6.15 -1.24; Ni -0.83 1.85 -6.22; Ni 1.72 1.16 -6.21; C 2.81 -4.39 3.97; C 0.06 -5.27 3.99; Si -4.31 2.43 -4.54; Si 5.84 -3.10 -1.22; Ni 1.62 -6.51 -1.22; Ni -5.92 1.87 -2.90; C -4.23 3.81 3.92; C 4.18 -3.95 3.95; Si -2.53 -2.22 -6.22; Si 2.59 -2.21 -6.22; Ni -3.37 1.17 -6.21; Ni -0.83 -3.72 -6.22; Ni -6.01 3.98 -1.20; C -2.53 5.66 3.93; Ni -3.46 4.62 -4.56; C -1.16 6.10 3.94; C -0.01 -0.04 7.37; C -5.93 1.96 3.94; C 5.88 -2.10 3.96; C 2.48 -5.80 3.96; Si -5.10 5.42 0.43; C 1.11 -6.25 3.97; Si -2.51 3.35 -6.21; C 1.04 -1.01 7.36; C 0.32 1.37 7.37; Si 3.33 -4.98 -4.54; C -1.38 -0.48 7.37; Ni -3.33 6.76 0.31; C 2.42 -0.57 7.35; C 1.69 1.82 7.36; C -0.74 2.34 7.38; C 0.72 -2.42 7.36; C -2.44 0.49 7.37; Si -5.04 5.20 -2.86; C -1.71 -1.89 7.37; Ni 1.73 -4.40 -6.21; Si -1.77 6.14 -4.54; C 2.74 0.84 7.36; C -2.11 1.90 7.37; C -0.66 -2.86 7.37; Si 5.86 -3.12 -4.54; Si 5.13 -0.35 -6.21; Ni -0.91 -1.62 -7.86; Ni -3.39 6.73 -2.90; Ni 1.64 -0.94 -7.86; Ni 1.63 -6.49 -4.54; Si 0.04 5.22 -6.21; Si -1.78 0.57 -7.90; C -5.29 4.78 3.93; C 5.24 -4.92 3.94; Si 2.56 -7.81 0.42; C 3.47 -1.54 7.33; C 1.77 -3.39 7.34; C -0.41 3.75 7.37; C -3.81 0.05 7.37; Si 0.77 2.43 -7.90; C -3.08 -2.33 7.37; Ni 4.28 -3.71 -6.20; Ni -6.00 3.95 -4.55; C -3.58 6.63 3.93; C 3.15 -2.95 7.33; C -3.17 2.87 7.36; Si 0.77 -3.13 -7.89; C -6.98 2.93 3.94; C 6.94 -3.07 3.94; C -0.98 -4.27 7.36; C -4.14 -1.36 7.37; Si 3.32 0.57 -7.89; C 3.54 -6.78 3.94; Ni -3.46 -0.93 -7.87; Si 2.59 -7.75 -2.86; Ni -5.92 1.85 -6.20; Ni -0.91 3.94 -7.86; C 4.84 -1.10 7.33; C -1.47 4.73 7.35; C -4.87 1.02 7.35; C 1.45 -4.80 7.34; C -2.84 4.28 7.35; C -4.54 2.43 7.34; C 0.07 -5.24 7.34; Ni 4.19 -1.62 -7.86; C 4.20 -3.92 7.33; Si -4.33 2.44 -7.89; Si 0.06 -0.35 -9.55; Si -5.06 5.22 -6.21; C 5.90 -2.07 7.33; C -1.14 6.14 7.34; C 2.50 -5.77 7.33; Ni -3.37 6.73 -6.20; Ni -3.46 4.63 -7.85; Ni -0.83 1.83 -9.54; Ni 1.72 1.17 -9.55; C -3.90 5.25 7.34; C -5.59 3.40 7.33; C 5.57 -3.48 7.33; C 3.87 -5.33 7.33; Si 3.32 -4.98 -7.88; Si -2.49 -2.20 -9.55; Si 2.61 -2.21 -9.55; Si -1.78 6.14 -7.88; Ni -3.39 1.18 -9.55; Ni -0.83 -3.73 -9.54; Ni 1.64 -6.49 -7.85; Si 5.87 -3.13 -7.88; Si -7.61 3.35 -6.20; Si -2.50 3.36 -9.55; C -2.20 7.11 7.33; C 2.17 -7.18 7.33; Ni 1.72 -4.39 -9.54; Ni -6.01 3.94 -7.85; C 6.63 -4.45 7.33; C 4.93 -6.30 7.33; Si 5.16 -0.36 -9.55; Si 0.05 5.21 -9.55; Si 1.19 0.97 10.81; Si -1.36 -1.04 10.81; Ni 4.28 -3.72 -9.54; Ni -0.54 2.41 10.88; Ni -0.53 -3.16 10.88; Ni 2.02 -2.48 10.88; Ni -5.93 1.84 -9.54; C 3.23 -8.15 7.33; Si 3.75 -1.04 10.81; Si -3.91 0.97 10.80; Ni -3.09 -2.48 10.88; Ni -3.09 3.08 10.87; Si -1.36 4.53 10.80; Si 1.19 -4.60 10.81; Si -5.04 5.21 -9.54; Ni -3.38 6.74 -9.54; Ni 4.57 -3.16 10.87; Ni -5.64 2.41 10.88; Si -7.59 3.37 -9.55; Si 3.75 -6.58 10.80; Si 6.30 -4.59 10.79; Ni 2.02 -8.02 10.87"}, "notes_on_the_results": {"doubts": ["A form at the interface that relaxed about 0.6 eV lower isn't counted, since in it the guest and another defect lie apart."]}, "run_times": ["r²SCAN+rVV10 stresses of the perfect crystal, for its lattice, in the DFT code (8 atoms): 113 s on 16 vCPUs (AMD EPYC).", "relaxations with the learned potential PET-MAD, which propose the guest's sites, 3 runs (96 to 214 atoms): 76 to 916 s each on 16 vCPUs (AMD EPYC, Intel Xeon).", "r²SCAN+rVV10 relaxation, 24 runs (96 to 214 atoms): 108 to 4,340 s each on 8 vCPUs (AMD EPYC, AMD EPYC 9755, Intel Xeon).", "r²SCAN+rVV10 single point, with a search for lower electronic states, in the DFT code, 2 runs (96 atoms): 663 to 674 s each on 8 vCPUs (AMD EPYC, AMD EPYC 9755).", "rev-vdW-DF2 stresses of the perfect crystal, for its lattice, in the DFT code (8 atoms): 86 s on 16 vCPUs (AMD EPYC).", "rev-vdW-DF2 single point, with a search for lower electronic states, in the DFT code, 2 runs (96 atoms): 314 to 389 s each on 8 vCPUs (AMD EPYC, Intel Xeon).", "RPBE+D4 stresses of the perfect crystal, for its lattice, in the DFT code (8 atoms): 76 s on 16 vCPUs (AMD EPYC).", "RPBE+D4 single point, with a search for lower electronic states, in the DFT code, 2 runs (96 atoms): 195 to 317 s each on 8 vCPUs (AMD EPYC, Intel Xeon).", "r²SCAN+rVV10 single point, with a search for lower electronic states, in the DFT code (214 atoms): 905 s on 16 vCPUs (AMD EPYC).", "r²SCAN+rVV10 single point, with a search for lower electronic states, in the DFT code, 10 runs (214 atoms): 42 to 70 s each on one H100.", "rev-vdW-DF2 single point, with a search for lower electronic states, in the DFT code, 3 runs (214 atoms): 22 to 39 s each on one H100.", "rev-vdW-DF2 single point, with a search for lower electronic states, in the DFT code, 2 runs (214 atoms): 20 to 29 s each on one H200.", "RPBE+D4 single point, with a search for lower electronic states, in the DFT code, 3 runs (214 atoms): 25 to 33 s each on one H100.", "RPBE+D4 single point, with a search for lower electronic states, in the DFT code, 2 runs (214 atoms): 21 to 37 s each on one H200.", "r²SCAN+rVV10 relaxation (214 atoms): 27 s on one H200.", "r²SCAN+rVV10 relaxation, 13 runs (214 atoms): 25 to 66 s each on one H100.", "r²SCAN+rVV10 single point, with a search for lower electronic states, in the DFT code (214 atoms): 59 s on one H200."]}